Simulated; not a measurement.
{"material": "amorphous Si₂₂Ge₁₉Te₅₉", "family": "selector and phase-change alloys", "design": {"base": "Te", "second": "Ge", "second_percent": 19, "third": "Si", "third_percent": 22, "fourth": null, "fourth_percent": 0}, "nominal_atomic_percent": {"Ge": 19.0, "Si": 22.0, "Te": 59.0}, "method": "One cell of this glass, which learned potentials quenched from the melt and DFT then relaxed. One cell's values scatter about the glass's. The melts were cooled under a load, which was chosen to bring six trial glasses near their measured densities. So fast a quench leaves more disorder than a real glass has, and the composition may really crystallise or unmix. The cells were relaxed in r²SCAN+rVV10 at one k-point, without spin, first by VASP and then more tightly by our DFT code, which moved this cell's atoms by up to 0.13 Å. The density, the neighbours, the spectrum and HSE06's levels are our DFT code's, of the cells as it left them. The moduli, the formation energy and any dielectric constant are VASP's, of the cells as VASP had left them. A cell counts as relaxed if no force is over 0.15 eV/Å. A learned potential proposes how the ions follow a strain or a field, and directions in which it slides are pinned. That can leave one cell's modulus a fifth too high. The moduli are Voigt's averages, an upper bound. Neighbours are counted within 0.4 Å of the sum of their covalent radii but not across four-membered rings, and their means are over the atoms. The mean bond length averages each kind of bond's median. The formation energy is from the elements' crystals and molecules, whose runs had their own cutoff and k-meshes, with no correction. The electrons' responses are plain r²SCAN's. The spectrum is our DFT code's, of independent electrons on a 2×2×2 mesh, with the empty bands raised by HSE06's shift. Tauc's line is fitted where α is 100,000 to 400,000 per cm. The index is at 1550 nm, from that spectrum alone. The index leaves out the defects' absorption, below the Tauc gap or under 0.25 eV in r²SCAN. From that cut up to the foot of the range of Tauc's fit, or to 0.2 eV above the cut if that is higher, ε₂ is capped by a curve of Tauc's form, (1 − cut/E)², which is scaled to meet the spectrum there, so that ε₂ falls to zero with no step. That shape is a choice. The cut, and the share of ε₂ that the cap keeps, are the whole glass's. A nearly gapless cell's index can be a fifth from the others'. In plain r²SCAN this cell's gap is 0.27 eV at Γ, but 0.04 eV on the spectrum's mesh, so a gap at Γ overstates its band gap.", "check_against_measurements": {"summary": "Against measurements on chalcogenide films and glasses, this method's mean error, and its root-mean-square error in a change, were: density 3% low and 4% (32 cases, and 1 with no value); Young's modulus 14% low and 20% (32 cases); index 7% high and 11% (18 cases); dielectric constant κ 4% high and 24% (8 cases, and 2 with no value); Tauc gap 22% low and 29% (27 cases). Over amorphous materials of all sorts, they were 1% high and 2% for 50 bond lengths, and 1% high and 13% for 53 coordination numbers. Between like materials the Tauc gap did no better than predicting no change. There were too few cases to judge dielectric constant κ. No formation energy or thermal conductivity was compared. The check didn't have the cap on the spectrum, or our DFT code's relaxation, spectra and levels, so the errors with those are untested.", "properties": {"density": {"bar": "met", "least_change_taken_as_resolved": "10%"}, "Young's modulus": {"bar": "missed, with an error in a change of 20%, against a bar of 13% and 44% for predicting no change", "least_change_taken_as_resolved": "22%"}, "refractive index": {"bar": "missed, with an error in a change of 11%, against a bar of 3.5% and 22% for predicting no change", "least_change_taken_as_resolved": "13%"}, "mean bond length": {"bar": "missed, with an error in a change of 2.7% among films, against a bar of 2% and 22% for predicting no change", "least_change_taken_as_resolved": "4%"}, "mean coordination number": {"bar": "missed, with an error in a change of 13% (15% among films), against a bar of 10% and 69% for predicting no change", "least_change_taken_as_resolved": "17%"}}, "failed": {"Tauc gap, between like materials": "an error in a change of 29%, against a bar of 9% and 24% for predicting no change"}}, "atoms_in_the_cell": {"Ge": 19, "Si": 22, "Te": 59}, "density_g_per_cm3": 4.895, "youngs_modulus_gpa": null, "mean_coordination": 2.8, "mean_bond_length_angstrom": 2.577, "formation_energy_ev_per_atom": 0.042, "refractive_index": 3.525, "tauc_gap_ev": 0.729, "bulk_modulus_gpa": null, "shear_modulus_gpa": null, "hse06_gap_between_levels_at_gamma_ev": 0.396, "failures": ["It gave no response to a field. As VASP had left it, its gap in r²SCAN is under 0.25 eV, which is too narrow for a finite field."], "structure_from_the_learned_potential": {"cubic_cell_side_angstrom": 14.775, "positions_angstrom": {"Ge": [[9.457, 2.176, 2.557], [10.301, 14.096, 5.444], [1.717, 1.067, 9.036], [6.396, 7.004, 13.43], [4.743, 3.154, 2.506], [1.005, 6.931, 11.38], [1.748, 12.717, 7.179], [11.098, 4.29, 2.498], [4.543, 1.278, 0.829], [1.701, 14.11, 5.034], [13.452, 14.598, 7.155], [5.578, 2.976, 6.271], [3.019, 11.358, 10.315], [8.01, 5.421, 12.041], [9.216, 9.362, 10.914], [11.328, 5.775, 4.56], [6.783, 10.171, 6.335], [9.381, 11.867, 11.026], [12.687, 0.589, 10.504]], "Si": [[1.939, 13.191, 1.697], [4.785, 8.277, 12.014], [0.786, 9.096, 8.364], [3.288, 5.888, 3.448], [7.979, 14.153, 13.62], [0.697, 1.234, 14.519], [4.248, 2.8, 10.963], [3.678, 9.444, 13.77], [2.926, 1.77, 13.848], [9.882, 8.22, 7.221], [1.729, 8.886, 0.151], [10.321, 5.846, 0.815], [9.89, 12.938, 1.698], [7.459, 3.926, 8.829], [2.193, 9.142, 2.48], [11.106, 9.003, 2.25], [4.51, 9.144, 3.012], [9.45, 12.497, 7.11], [12.017, 8.11, 8.313], [13.314, 6.083, 8.2], [10.275, 14.564, 13.347], [1.361, 12.454, 14.301]], "Te": [[4.299, 14.645, 5.528], [10.976, 12.312, 9.046], [8.503, 13.361, 3.711], [9.098, 6.229, 5.887], [13.459, 9.894, 7.261], [7.955, 12.11, 0.309], [3.189, 4.106, 12.823], [9.568, 10.329, 5.648], [5.203, 7.21, 4.465], [1.226, 11.376, 3.352], [3.376, 3.209, 8.672], [11.718, 8.514, 10.806], [11.877, 7.736, 0.233], [5.58, 9.248, 0.664], [11.258, 12.306, 12.779], [8.6, 9.052, 2.536], [0.655, 1.417, 6.456], [9.476, 5.106, 9.801], [5.968, 5.46, 7.55], [4.047, 5.262, 1.12], [5.406, 10.159, 10.473], [3.563, 11.92, 13.083], [0.847, 9.697, 10.849], [2.675, 10.241, 7.153], [6.97, 1.521, 14.596], [8.09, 6.437, 1.836], [1.018, 6.619, 7.966], [9.942, 4.357, 13.621], [0.947, 6.669, 14.163], [3.698, 0.454, 11.798], [6.789, 2.982, 11.118], [12.409, 8.149, 4.228], [13.67, 3.827, 2.207], [6.965, 3.227, 3.833], [14.713, 14.106, 13.047], [5.36, 11.166, 4.171], [12.982, 4.553, 6.209], [2.935, 3.578, 4.403], [1.132, 7.183, 3.663], [7.796, 1.892, 7.48], [10.484, 1.568, 11.644], [12.726, 13.107, 5.13], [3.593, 6.611, 10.606], [3.774, 14.071, 8.235], [11.656, 1.336, 8.174], [13.839, 3.147, 14.236], [0.585, 0.494, 2.19], [7.284, 13.458, 11.292], [11.89, 11.414, 2.053], [4.429, 13.683, 1.939], [7.008, 12.639, 7.486], [14.462, 2.691, 10.731], [10.711, 1.845, 4.86], [14.649, 13.1, 8.997], [11.24, 0.197, 0.898], [7.918, 8.541, 8.815], [14.641, 10.459, 14.339], [12.965, 5.049, 10.552], [8.592, 8.498, 13.246]]}}, "structure_relaxed_by_dft": {"cubic_cell_side_angstrom": 14.784, "positions_angstrom": {"Ge": [[9.298, 2.103, 2.688], [10.28, 14.274, 5.562], [1.739, 1.033, 9.084], [6.694, 7.061, 13.257], [4.778, 3.197, 2.472], [0.947, 6.99, 11.444], [1.931, 12.777, 7.133], [10.99, 4.186, 2.555], [4.55, 1.25, 0.854], [2.009, 14.251, 5.028], [13.525, 14.648, 7.049], [5.525, 2.984, 6.29], [3.058, 11.422, 10.421], [8.092, 5.226, 12.051], [9.295, 9.433, 10.788], [11.407, 5.747, 4.521], [6.779, 10.071, 6.375], [9.4, 11.915, 10.948], [12.79, 0.522, 10.454]], "Si": [[1.886, 13.24, 1.675], [4.744, 8.218, 12.065], [0.835, 9.198, 8.339], [3.228, 5.968, 3.379], [7.984, 14.15, 13.676], [0.688, 1.239, 14.488], [4.241, 2.774, 10.992], [3.691, 9.395, 13.861], [2.937, 1.764, 13.894], [9.929, 8.18, 7.162], [1.684, 8.937, 0.168], [10.229, 5.76, 0.849], [9.797, 13.002, 1.814], [7.503, 3.809, 8.842], [2.099, 9.244, 2.492], [10.981, 8.955, 2.303], [4.388, 9.271, 3.138], [9.493, 12.507, 7.116], [12.096, 8.116, 8.219], [13.423, 6.109, 8.052], [10.297, 14.477, 13.409], [1.345, 12.471, 14.279]], "Te": [[4.54, 14.765, 5.799], [11.076, 12.376, 9.025], [8.435, 13.683, 3.78], [9.213, 6.087, 5.937], [13.5, 9.964, 7.226], [7.86, 12.177, 0.437], [3.199, 4.097, 12.852], [9.531, 10.305, 5.616], [4.987, 7.306, 4.601], [1.075, 11.446, 3.327], [3.404, 3.167, 8.674], [11.767, 8.475, 10.716], [11.751, 7.7, 0.277], [5.503, 9.298, 0.821], [11.181, 12.188, 12.828], [8.496, 8.719, 2.799], [0.79, 1.446, 6.506], [9.563, 4.882, 9.856], [6.072, 5.441, 7.652], [4.109, 5.346, 1.091], [5.335, 10.029, 10.426], [3.602, 11.857, 13.13], [0.865, 9.76, 10.844], [2.729, 10.264, 7.06], [7.006, 1.511, 14.692], [7.836, 6.434, 1.322], [1.092, 6.742, 7.857], [9.946, 4.223, 13.667], [0.891, 6.713, 14.185], [3.743, 0.439, 11.873], [6.802, 2.931, 11.174], [12.386, 8.165, 4.245], [13.576, 3.966, 2.053], [6.962, 3.492, 3.87], [14.766, 14.118, 12.959], [5.31, 11.25, 4.336], [13.207, 4.574, 6.047], [2.861, 3.637, 4.262], [1.017, 7.189, 3.503], [7.597, 1.706, 7.538], [10.561, 1.398, 11.633], [12.67, 13.218, 5.04], [3.529, 6.56, 10.655], [3.913, 14.045, 8.424], [11.741, 1.35, 8.144], [13.823, 3.156, 14.165], [0.532, 0.544, 2.143], [7.26, 13.417, 11.36], [11.732, 11.372, 2.08], [4.376, 13.678, 1.996], [7.083, 12.432, 7.704], [14.562, 2.658, 10.639], [10.743, 2.043, 4.917], [14.715, 13.081, 8.834], [11.24, 0.145, 0.946], [8.02, 8.299, 8.838], [14.606, 10.496, 14.309], [13.07, 5.026, 10.369], [8.488, 8.951, 13.177]]}}, "structure_as_vasp_had_left_it": {"cubic_cell_side_angstrom": 14.796, "positions_angstrom": {"Ge": [[9.3, 2.073, 2.674], [10.276, 14.3, 5.562], [1.717, 1.053, 9.092], [6.695, 7.066, 13.295], [4.782, 3.194, 2.469], [0.955, 6.977, 11.457], [1.92, 12.798, 7.154], [11.009, 4.174, 2.562], [4.547, 1.242, 0.851], [1.998, 14.253, 5.029], [13.523, 14.664, 7.058], [5.523, 2.987, 6.292], [3.092, 11.397, 10.389], [8.054, 5.193, 12.098], [9.302, 9.45, 10.775], [11.434, 5.746, 4.525], [6.781, 10.076, 6.37], [9.405, 11.934, 10.938], [12.797, 0.547, 10.463]], "Si": [[1.885, 13.244, 1.679], [4.74, 8.217, 12.111], [0.844, 9.201, 8.363], [3.235, 5.975, 3.386], [7.993, 14.153, 13.673], [0.687, 1.234, 14.503], [4.225, 2.774, 10.994], [3.684, 9.41, 13.89], [2.932, 1.759, 13.902], [9.954, 8.201, 7.142], [1.678, 8.946, 0.181], [10.24, 5.76, 0.864], [9.806, 13.001, 1.79], [7.497, 3.822, 8.857], [2.096, 9.25, 2.502], [10.998, 8.959, 2.32], [4.384, 9.28, 3.145], [9.479, 12.52, 7.099], [12.119, 8.151, 8.199], [13.433, 6.132, 8.05], [10.304, 14.494, 13.402], [1.348, 12.475, 14.293]], "Te": [[4.532, 14.768, 5.799], [11.076, 12.371, 8.996], [8.441, 13.72, 3.749], [9.244, 6.083, 5.956], [13.545, 9.993, 7.219], [7.878, 12.161, 0.402], [3.204, 4.098, 12.869], [9.531, 10.322, 5.592], [4.988, 7.32, 4.616], [1.071, 11.452, 3.339], [3.397, 3.186, 8.676], [11.79, 8.513, 10.696], [11.787, 7.69, 0.309], [5.505, 9.304, 0.832], [11.205, 12.214, 12.805], [8.51, 8.721, 2.815], [0.775, 1.451, 6.502], [9.532, 4.918, 9.902], [6.071, 5.45, 7.656], [4.118, 5.354, 1.095], [5.397, 10.027, 10.502], [3.602, 11.866, 13.14], [0.884, 9.759, 10.868], [2.76, 10.288, 7.127], [7.009, 1.497, 14.699], [7.847, 6.435, 1.331], [1.099, 6.745, 7.875], [9.948, 4.217, 13.696], [0.898, 6.716, 14.211], [3.717, 0.435, 11.87], [6.786, 2.903, 11.172], [12.405, 8.177, 4.268], [13.601, 3.976, 2.053], [6.972, 3.465, 3.866], [14.771, 14.123, 12.977], [5.299, 11.264, 4.341], [13.244, 4.584, 6.052], [2.866, 3.642, 4.267], [1.019, 7.192, 3.517], [7.617, 1.724, 7.542], [10.559, 1.421, 11.64], [12.669, 13.228, 5.049], [3.55, 6.566, 10.673], [3.904, 14.073, 8.436], [11.728, 1.35, 8.146], [13.833, 3.153, 14.175], [0.535, 0.542, 2.151], [7.269, 13.449, 11.347], [11.745, 11.379, 2.083], [4.378, 13.683, 2.009], [7.072, 12.44, 7.705], [14.562, 2.692, 10.63], [10.752, 2.061, 4.903], [14.715, 13.111, 8.864], [11.255, 0.135, 0.929], [8.037, 8.316, 8.812], [14.611, 10.503, 14.332], [13.044, 5.055, 10.362], [8.579, 8.864, 13.178]]}}, "notes_on_the_results": {"why_null": "Values of youngs_modulus_gpa, bulk_modulus_gpa and shear_modulus_gpa that aren't known to be sound are left out."}, "run_times": ["melt and quench on a learned NEP in LAMMPS, and an anneal on PET-MAD-S 1.6, 6 runs (100 atoms): 911 to 1,657 s each on 4 vCPUs (AMD EPYC).", "r²SCAN+rVV10 relaxation in our DFT code, 6 runs (100 atoms): 66 to 160 s each on 8 vCPUs (AMD EPYC, Intel Xeon).", "r²SCAN optical spectrum and HSE06 levels in our DFT code, 6 runs (100 atoms): 98 to 212 s each on 16 vCPUs (AMD EPYC, Intel Xeon)."]}